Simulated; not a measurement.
{"pair": "Cl–Pd", "atomic_numbers": [17, 46], "series": ["Short-range repulsion between Cl and another atom", "Short-range repulsion between Pd and another atom"], "about": "The energy of two neutral atoms as they're pushed together, over that of the separate atoms in the same method. It sets how an ion scatters and slows in plasma etching, sputtering and implantation. Each value is that of the lowest electronic state found with the nuclei at rest. A real collision can be too fast to stay in that state, and can eject electrons, and in a solid the neighbours change the last few eV.", "method": "All-electron calculations in PySCF, spin-unrestricted, with scalar relativity (spin-free X2C), Gaussian nuclei, density fitting and no spin–orbit coupling. The basis is Dyall's uncontracted all-electron triple-zeta one, to which we added even-tempered diffuse functions, and d and f functions in its gaps. It has no counterpoise correction. Of the functionals, r²SCAN is the main one, and only ωB97M-V has a term for dispersion.", "search": "At each distance r²SCAN searched the spins and the numbers of filled σ, π, δ and φ orbitals, in the like double-zeta basis, with real orbitals and the symmetry C2v. It moved one electron at a time, tried the neighbouring distances' configurations and orbitals, and tried opposite spins on the two atoms. The other methods ranked up to twelve of its configurations within 2 eV of its lowest, in that basis. Its own lowest few and each of theirs were then run in the triple-zeta basis, where each method gives its lowest. They all start from r²SCAN's orbitals, so they can miss a state that it puts higher or lacks, as where Hartree–Fock would part the two spins further, or slide into another of the same symmetry. No solution's stability was tested, so one may be a saddle point, and too high. For each free atom, up to eight within 2 eV were run in every method. A d-block atom was also run from every high-spin filling of its s and d orbitals, and of their hybrids. Under about 100 eV, Hartree–Fock then made a like search of its own for the pair, and gives the lower of its two results. MP2 and CCSD(T) weren't run on that search's states.", "correlated_methods": "CCSD(T) is unrestricted MP2 in the triple-zeta basis, plus the difference between CCSD(T) and MP2 in the double-zeta one, without its highest empty orbitals. For the pair it's the lowest over the configurations that are lowest in r²SCAN, ωB97M-V or MP2. A run with an amplitude over 0.6 has broken down, and isn't counted, for the pair or for an atom. CCSD(T) also needs the same Hartree–Fock determinant in both bases. So under 100 eV it isn't given where a jump in the difference between their MP2 correlation energies suggests otherwise, as at about 0.2% of points. MP2 and CCSD(T) correlate the outer 25 of the 63 electrons, and are given only at distances where a gap still lies between those and the rest. In MP2 tests of four heavy pairs that freeze shallow shells, that raised the repulsion by up to 4% at 20 to 110 eV, and by up to 16% at a few eV.", "formulas": "ZBL, Kr–C and Molière aren't calculations of this pair. They're the general screened Coulomb formulas that simulators of sputtering and implantation use, with the last two on Firsov's screening length, as in SDTrimSP's manual (Mutzke et al., report IPP 2019-02).", "numerical_checks": "A sample of 89 pairs was searched again, about twice as widely. Atoms with open d shells are the hardest to search, and there is one such atom in 39 of those pairs, and two in 14. Of the sample's 1845 distances, the second search was over 0.05 eV lower at 5 (at worst by 0.08 eV, for Mg–La at 2.2 Å, or 4% of its energy of 2.11 eV), and the first at 4 (at worst by 0.12 eV, for Br–Zr at 2 Å, or 7.1% of its energy of -1.67 eV). At 24 test geometries of 12 pairs, a much finer grid, exact integrals on the same density, and dropping fewer nearly dependent functions each moved r²SCAN's repulsion by at most 0.004 eV, and at most 0.7%.", "lab_check": "This sort of pair hasn't been checked against measurements, which we have only for pairs of noble gases. Pairs of noble gases missed our check against 26 curves of 14 pairs, which were fitted to the scattering of fast beams between 1954 and 1974, and mostly come from one review (Leonas, Sov. Phys. Usp. 15, 266 (1973)). At the middles of those curves, from 0.4 to 78 eV, r²SCAN's closest approach is off by a mean 5.4% (the mark was 5%, the signed mean is +3.7% and the worst 13%), CCSD(T)'s by 5.4% and the ZBL formula's by 9.7%. In its changes between pairs, of a mean 0.61 Å, r²SCAN is off by 21% (the mark was a third), with the right sign in 219 of the 222 over 0.1 Å.", "free_atoms_in_r²SCAN": {"Cl": {"spin": 1, "highest_filled_level_eV": -8.44}, "Pd": {"spin": 0, "highest_filled_level_eV": -4.03, "spin_in_other_methods": {"Hartree–Fock": 2}}}, "energies_eV": [{"distance_Å": 0.25, "r²SCAN": 8337.4, "LDA": 8317.4, "PBE0": 8333.7, "ωB97M-V": 8338.7, "Hartree–Fock": 8348.3, "ZBL": 8377.5, "Kr–C": 8258.7, "Molière": 8237.1}, {"distance_Å": 0.3, "r²SCAN": 5541.8, "LDA": 5524.7, "PBE0": 5539.4, "ωB97M-V": 5543.8, "Hartree–Fock": 5553.1, "MP2": 5549.7, "CCSD(T)": 5550.1, "ZBL": 5449.0, "Kr–C": 5410.8, "Molière": 5579.5}, {"distance_Å": 0.35, "r²SCAN": 3836.4, "LDA": 3822.5, "PBE0": 3834.3, "ωB97M-V": 3837.6, "Hartree–Fock": 3845.0, "MP2": 3842.8, "CCSD(T)": 3842.8, "ZBL": 3698.2, "Kr–C": 3690.9, "Molière": 3955.7}, {"distance_Å": 0.4, "r²SCAN": 2671.8, "LDA": 2661.0, "PBE0": 2670.3, "ωB97M-V": 2672.8, "Hartree–Fock": 2677.4, "MP2": 2675.1, "CCSD(T)": 2675.2, "ZBL": 2594.8, "Kr–C": 2596.3, "Molière": 2896.4}, {"distance_Å": 0.45, "r²SCAN": 1915.3, "LDA": 1906.2, "PBE0": 1914.3, "ωB97M-V": 1916.3, "Hartree–Fock": 1920.3, "MP2": 1917.6, "CCSD(T)": 1917.9, "ZBL": 1869.9, "Kr–C": 1871.9, "Molière": 2170.8}, {"distance_Å": 0.5, "r²SCAN": 1410.9, "LDA": 1402.9, "PBE0": 1410.3, "ωB97M-V": 1412.0, "Hartree–Fock": 1415.8, "MP2": 1413.0, "CCSD(T)": 1413.4, "ZBL": 1377.4, "Kr–C": 1377.3, "Molière": 1655.3}, {"distance_Å": 0.6, "r²SCAN": 814.3, "LDA": 807.9, "PBE0": 814.0, "ωB97M-V": 815.6, "Hartree–Fock": 818.9, "MP2": 816.5, "CCSD(T)": 816.8, "ZBL": 787.0, "Kr–C": 783.4, "Molière": 998.3}, {"distance_Å": 0.7, "r²SCAN": 492.3, "LDA": 487.4, "PBE0": 492.3, "ωB97M-V": 493.7, "Hartree–Fock": 496.7, "MP2": 494.0, "CCSD(T)": 494.5, "ZBL": 473.8, "Kr–C": 469.2, "Molière": 622.5}, {"distance_Å": 0.8, "r²SCAN": 292.4, "LDA": 288.6, "PBE0": 292.5, "ωB97M-V": 293.7, "Hartree–Fock": 296.1, "MP2": 293.3, "CCSD(T)": 293.9, "ZBL": 296.4, "Kr–C": 292.1, "Molière": 397.0}, {"distance_Å": 0.9, "r²SCAN": 173.6, "LDA": 170.7, "PBE0": 173.9, "ωB97M-V": 174.8, "Hartree–Fock": 176.6, "MP2": 174.3, "CCSD(T)": 174.7, "ZBL": 191.1, "Kr–C": 187.3, "Molière": 257.4}, {"distance_Å": 1.0, "r²SCAN": 105.3, "LDA": 103.0, "PBE0": 105.6, "ωB97M-V": 106.4, "Hartree–Fock": 108.1, "MP2": 105.8, "CCSD(T)": 106.2, "ZBL": 126.3, "Kr–C": 122.9, "Molière": 169.1}, {"distance_Å": 1.1, "r²SCAN": 65.27, "LDA": 63.14, "PBE0": 65.61, "ωB97M-V": 66.3, "Hartree–Fock": 68.06, "MP2": 65.2, "CCSD(T)": 65.97, "ZBL": 85.16, "Kr–C": 82.02, "Molière": 112.2}, {"distance_Å": 1.2, "r²SCAN": 40.51, "LDA": 38.63, "PBE0": 40.96, "ωB97M-V": 41.74, "Hartree–Fock": 43.71, "MP2": 40.44, "CCSD(T)": 41.18, "ZBL": 58.49, "Kr–C": 55.49, "Molière": 75.05}, {"distance_Å": 1.3, "r²SCAN": 24.85, "LDA": 23.17, "PBE0": 25.32, "ωB97M-V": 26.04, "Hartree–Fock": 28.22, "MP2": 24.72, "CCSD(T)": 25.48, "ZBL": 40.84, "Kr–C": 37.94, "Molière": 50.56}, {"distance_Å": 1.4, "r²SCAN": 14.68, "LDA": 13.18, "PBE0": 15.15, "ωB97M-V": 15.82, "Hartree–Fock": 17.97, "MP2": 14.64, "CCSD(T)": 15.3, "ZBL": 28.95, "Kr–C": 26.17, "Molière": 34.27}, {"distance_Å": 1.5, "r²SCAN": 7.994, "LDA": 6.664, "PBE0": 8.474, "ωB97M-V": 9.07, "Hartree–Fock": 11.09, "MP2": 8.096, "CCSD(T)": 8.613, "ZBL": 20.8, "Kr–C": 18.17, "Molière": 23.34}, {"distance_Å": 1.6, "r²SCAN": 3.627, "LDA": 2.454, "PBE0": 4.099, "ωB97M-V": 4.625, "Hartree–Fock": 6.396, "MP2": 3.915, "CCSD(T)": 4.235, "ZBL": 15.14, "Kr–C": 12.69, "Molière": 15.97}, {"distance_Å": 1.8, "r²SCAN": -0.951, "LDA": -1.843, "PBE0": -0.605, "ωB97M-V": -0.292, "Hartree–Fock": 0.934, "MP2": -0.404, "CCSD(T)": -0.403, "ZBL": 8.302, "Kr–C": 6.272, "Molière": 7.563}, {"distance_Å": 2.0, "r²SCAN": -2.778, "LDA": -3.362, "PBE0": -2.47, "ωB97M-V": -2.256, "Hartree–Fock": -1.506, "MP2": -2.034, "CCSD(T)": -2.284, "ZBL": 4.732, "Kr–C": 3.144, "Molière": 3.626}], "closest_approach": {"about": "The turning point of a head-on collision with that energy in the centre-of-mass frame, by interpolating each method's energies.", "values": [{"energy_eV": 1, "distance_Å": {"r²SCAN": 1.692, "LDA": 1.649, "PBE0": 1.709, "ωB97M-V": 1.727, "Hartree–Fock": 1.796, "MP2": 1.712, "CCSD(T)": 1.718, "ZBL": 2.614, "Kr–C": 2.339, "Molière": 2.357}, "formulas'_errors_in_%_of_r²SCAN's_distance": {"ZBL": 54.5, "Kr–C": 38.2, "Molière": 39.3}, "of_the_methods_but_Hartree–Fock": {"spread_in_%_of_r²SCAN's_distance": 4.6, "against_ZBL": "all stop the atoms closer together"}}, {"energy_eV": 3, "distance_Å": {"r²SCAN": 1.619, "LDA": 1.584, "PBE0": 1.633, "ωB97M-V": 1.649, "Hartree–Fock": 1.705, "MP2": 1.63, "CCSD(T)": 1.638, "ZBL": 2.171, "Kr–C": 2.014, "Molière": 2.052}, "formulas'_errors_in_%_of_r²SCAN's_distance": {"ZBL": 34.1, "Kr–C": 24.4, "Molière": 26.7}, "of_the_methods_but_Hartree–Fock": {"spread_in_%_of_r²SCAN's_distance": 4.0, "against_ZBL": "all stop the atoms closer together"}}, {"energy_eV": 10, "distance_Å": {"r²SCAN": 1.465, "LDA": 1.443, "PBE0": 1.473, "ωB97M-V": 1.483, "Hartree–Fock": 1.52, "MP2": 1.466, "CCSD(T)": 1.475, "ZBL": 1.737, "Kr–C": 1.667, "Molière": 1.725}, "formulas'_errors_in_%_of_r²SCAN's_distance": {"ZBL": 18.5, "Kr–C": 13.8, "Molière": 17.7}, "of_the_methods_but_Hartree–Fock": {"spread_in_%_of_r²SCAN's_distance": 2.7, "against_ZBL": "all stop the atoms closer together"}}, {"energy_eV": 30, "distance_Å": {"r²SCAN": 1.262, "LDA": 1.25, "PBE0": 1.265, "ωB97M-V": 1.27, "Hartree–Fock": 1.286, "MP2": 1.261, "CCSD(T)": 1.266, "ZBL": 1.389, "Kr–C": 1.363, "Molière": 1.434}, "formulas'_errors_in_%_of_r²SCAN's_distance": {"ZBL": 10.1, "Kr–C": 8.0, "Molière": 13.7}, "of_the_methods_but_Hartree–Fock": {"spread_in_%_of_r²SCAN's_distance": 1.6, "against_ZBL": "all stop the atoms closer together"}}, {"energy_eV": 100, "distance_Å": {"r²SCAN": 1.011, "LDA": 1.006, "PBE0": 1.011, "ωB97M-V": 1.013, "Hartree–Fock": 1.016, "MP2": 1.011, "CCSD(T)": 1.012, "ZBL": 1.059, "Kr–C": 1.051, "Molière": 1.128}, "formulas'_errors_in_%_of_r²SCAN's_distance": {"ZBL": 4.7, "Kr–C": 3.9, "Molière": 11.6}, "of_the_methods_but_Hartree–Fock": {"spread_in_%_of_r²SCAN's_distance": 0.7, "against_ZBL": "all stop the atoms closer together"}}, {"energy_eV": 300, "distance_Å": {"r²SCAN": 0.795, "LDA": 0.793, "PBE0": 0.795, "ωB97M-V": 0.796, "Hartree–Fock": 0.797, "MP2": 0.796, "CCSD(T)": 0.796, "ZBL": 0.797, "Kr–C": 0.794, "Molière": 0.864}, "formulas'_errors_in_%_of_r²SCAN's_distance": {"ZBL": 0.3, "Kr–C": -0.1, "Molière": 8.7}, "of_the_methods_but_Hartree–Fock": {"spread_in_%_of_r²SCAN's_distance": 0.4, "against_ZBL": "all stop the atoms closer together"}}, {"energy_eV": 1000, "distance_Å": {"r²SCAN": 0.561, "LDA": 0.56, "PBE0": 0.561, "ωB97M-V": 0.561, "Hartree–Fock": 0.562, "MP2": 0.562, "CCSD(T)": 0.562, "ZBL": 0.556, "Kr–C": 0.555, "Molière": 0.6}, "formulas'_errors_in_%_of_r²SCAN's_distance": {"ZBL": -1.0, "Kr–C": -1.0, "Molière": 6.8}, "of_the_methods_but_Hartree–Fock": {"spread_in_%_of_r²SCAN's_distance": 0.3, "against_ZBL": "all stop the atoms farther apart"}}, {"energy_eV": 3000, "distance_Å": {"r²SCAN": 0.3836, "LDA": 0.3831, "PBE0": 0.3836, "ωB97M-V": 0.3837, "Hartree–Fock": 0.3839, "MP2": 0.3838, "CCSD(T)": 0.3838, "ZBL": 0.379, "Kr–C": 0.379, "Molière": 0.3941}, "formulas'_errors_in_%_of_r²SCAN's_distance": {"ZBL": -1.2, "Kr–C": -1.2, "Molière": 2.7}, "of_the_methods_but_Hartree–Fock": {"spread_in_%_of_r²SCAN's_distance": 0.2, "against_ZBL": "all stop the atoms farther apart"}}]}, "momentum_transfer_cross_section": {"about": "The classical scattering integral of 1 − cos θ over the impact area, at that energy in the centre-of-mass frame, by our own quadrature. A calculated curve counts only where it's positive, so the pair's attraction is left out. The nuclear stopping is the energy that the moving atom loses to one at rest, integrated over the impact area, and so is that area times half its loss in a head-on collision. It's for the elements' mean masses, and leaves out electronic stopping.", "values": [{"energy_eV": 100, "area_Å²": {"r²SCAN": 3.73, "LDA": 3.69, "PBE0": 3.74, "ωB97M-V": 3.75, "Hartree–Fock": 3.79, "MP2": 3.72, "CCSD(T)": 3.74, "ZBL": 4.16, "Kr–C": 4.08, "Molière": 4.65}, "formulas'_errors_in_%_of_r²SCAN's_area": {"ZBL": 11.6, "Kr–C": 9.5, "Molière": 24.6}, "nuclear_stopping": {"Cl on Pd": {"energy_in_the_laboratory_eV": 133, "eV_Å²": {"r²SCAN": 186.0, "ZBL": 208.0}}, "Pd on Cl": {"energy_in_the_laboratory_eV": 400, "eV_Å²": {"r²SCAN": 559.0, "ZBL": 624.0}}}}, {"energy_eV": 300, "area_Å²": {"r²SCAN": 2.35, "LDA": 2.34, "PBE0": 2.35, "ωB97M-V": 2.36, "Hartree–Fock": 2.36, "MP2": 2.36, "CCSD(T)": 2.36, "ZBL": 2.43, "Kr–C": 2.41, "Molière": 2.84}, "formulas'_errors_in_%_of_r²SCAN's_area": {"ZBL": 3.4, "Kr–C": 2.6, "Molière": 20.6}, "nuclear_stopping": {"Cl on Pd": {"energy_in_the_laboratory_eV": 400, "eV_Å²": {"r²SCAN": 353.0, "ZBL": 365.0}}, "Pd on Cl": {"energy_in_the_laboratory_eV": 1201, "eV_Å²": {"r²SCAN": 1060.0, "ZBL": 1090.0}}}}, {"energy_eV": 1000, "area_Å²": {"r²SCAN": 1.27, "LDA": 1.26, "PBE0": 1.27, "ωB97M-V": 1.27, "Hartree–Fock": 1.27, "MP2": 1.27, "CCSD(T)": 1.27, "ZBL": 1.23, "Kr–C": 1.23, "Molière": 1.46}, "formulas'_errors_in_%_of_r²SCAN's_area": {"ZBL": -2.6, "Kr–C": -2.9, "Molière": 14.9}, "nuclear_stopping": {"Cl on Pd": {"energy_in_the_laboratory_eV": 1333, "eV_Å²": {"r²SCAN": 633.0, "ZBL": 617.0}}, "Pd on Cl": {"energy_in_the_laboratory_eV": 4002, "eV_Å²": {"r²SCAN": 1900.0, "ZBL": 1850.0}}}}, {"energy_eV": 3000, "area_Å²": {"r²SCAN": 0.617, "LDA": 0.615, "PBE0": 0.617, "ωB97M-V": 0.617, "Hartree–Fock": 0.618, "MP2": 0.618, "CCSD(T)": 0.618, "ZBL": 0.603, "Kr–C": 0.603, "Molière": 0.681}, "formulas'_errors_in_%_of_r²SCAN's_area": {"ZBL": -2.3, "Kr–C": -2.3, "Molière": 10.3}, "nuclear_stopping": {"Cl on Pd": {"energy_in_the_laboratory_eV": 3999, "eV_Å²": {"r²SCAN": 925.0, "ZBL": 904.0}}, "Pd on Cl": {"energy_in_the_laboratory_eV": 12006, "eV_Å²": {"r²SCAN": 2780.0, "ZBL": 2710.0}}}}]}, "electronic_states": {"about": "In r²SCAN. The screening is the energy as a share of the bare nuclei's repulsion. The spin is the excess of electrons with one spin over those with the other, or 2S. Where S² is well over S(S + 1), the determinant mixes several spin states, and its spin needn't be the true ground state's. Other methods' spins are given where their lowest configuration's differs. A dipole is positive if the second atom's end is. The next configuration's energy is over the lowest's, and is given only where one that was run lies within 1 eV. It has to differ in its numbers of σ, π, δ or φ electrons, or of doubly filled orbitals.", "values": [{"distance_Å": 0.25, "screening": 0.185, "electrons": "24 σ, 27 π, 12 δ", "spin": 1, "S²": 0.77, "highest_filled_level_eV": -6.71, "dipole_D": -1.06, "next_configuration_eV": 0.52, "starts_tried": 21}, {"distance_Å": 0.3, "screening": 0.148, "electrons": "25 σ, 27 π, 11 δ", "spin": 3, "S²": 3.76, "highest_filled_level_eV": -5.72, "dipole_D": -0.87, "next_configuration_eV": 0.19, "starts_tried": 21}, {"distance_Å": 0.35, "screening": 0.119, "electrons": "26 σ, 28 π, 9 δ", "spin": 1, "S²": 0.76, "highest_filled_level_eV": -7.4, "dipole_D": -1.25, "next_configuration_eV": 0.69, "starts_tried": 17}, {"distance_Å": 0.4, "screening": 0.0949, "electrons": "27 σ, 28 π, 8 δ", "spin": 1, "S²": 0.75, "highest_filled_level_eV": -5.71, "dipole_D": -1.94, "starts_tried": 9}, {"distance_Å": 0.45, "screening": 0.0765, "electrons": "27 σ, 28 π, 8 δ", "spin": 1, "S²": 0.75, "highest_filled_level_eV": -4.78, "dipole_D": -1.92, "starts_tried": 6}, {"distance_Å": 0.5, "screening": 0.0626, "electrons": "27 σ, 28 π, 8 δ", "spin": 1, "S²": 0.75, "highest_filled_level_eV": -3.85, "dipole_D": -1.55, "starts_tried": 5}, {"distance_Å": 0.6, "screening": 0.0434, "electrons": "27 σ, 28 π, 8 δ", "spin": 1, "S²": 0.75, "highest_filled_level_eV": -3.25, "dipole_D": -0.25, "starts_tried": 6}, {"distance_Å": 0.7, "screening": 0.0306, "electrons": "27 σ, 28 π, 8 δ", "spin": 1, "S²": 0.75, "highest_filled_level_eV": -4.38, "dipole_D": -0.23, "starts_tried": 5}, {"distance_Å": 0.8, "screening": 0.0208, "electrons": "27 σ, 28 π, 8 δ", "spin": 1, "S²": 0.76, "highest_filled_level_eV": -5.76, "dipole_D": 0.84, "starts_tried": 6}, {"distance_Å": 0.9, "screening": 0.0139, "electrons": "27 σ, 28 π, 8 δ", "spin": 1, "S²": 0.76, "highest_filled_level_eV": -6.1, "dipole_D": 1.27, "starts_tried": 6}, {"distance_Å": 1.0, "screening": 0.00935, "electrons": "27 σ, 28 π, 8 δ", "spin": 1, "S²": 0.76, "highest_filled_level_eV": -5.98, "dipole_D": 1.77, "next_configuration_eV": 0.64, "starts_tried": 6}, {"distance_Å": 1.1, "screening": 0.00638, "electrons": "27 σ, 28 π, 8 δ", "spin": 1, "S²": 0.76, "highest_filled_level_eV": -5.65, "dipole_D": 2.2, "next_configuration_eV": 0.0, "starts_tried": 8}, {"distance_Å": 1.2, "screening": 0.00432, "electrons": "28 σ, 27 π, 8 δ", "spin": 1, "S²": 0.75, "highest_filled_level_eV": -5.62, "dipole_D": 1.47, "next_configuration_eV": 0.35, "starts_tried": 9}, {"distance_Å": 1.3, "screening": 0.00287, "electrons": "28 σ, 27 π, 8 δ", "spin": 1, "S²": 0.76, "highest_filled_level_eV": -5.52, "dipole_D": 1.72, "next_configuration_eV": 0.51, "starts_tried": 9}, {"distance_Å": 1.4, "screening": 0.00182, "electrons": "28 σ, 27 π, 8 δ", "spin": 1, "S²": 0.76, "highest_filled_level_eV": -5.5, "dipole_D": 1.87, "next_configuration_eV": 0.51, "starts_tried": 12}, {"distance_Å": 1.5, "screening": 0.00106, "electrons": "28 σ, 27 π, 8 δ", "spin": 1, "S²": 0.76, "highest_filled_level_eV": -5.52, "dipole_D": 2.01, "next_configuration_eV": 0.42, "starts_tried": 13}, {"distance_Å": 1.6, "screening": 0.000515, "electrons": "28 σ, 27 π, 8 δ", "spin": 1, "S²": 0.76, "highest_filled_level_eV": -5.57, "dipole_D": 2.17, "next_configuration_eV": 0.27, "starts_tried": 13}, {"distance_Å": 1.8, "screening": -0.000152, "electrons": "27 σ, 28 π, 8 δ", "spin": 1, "S²": 0.75, "highest_filled_level_eV": -5.63, "dipole_D": 3.11, "next_configuration_eV": 0.01, "starts_tried": 15}, {"distance_Å": 2.0, "screening": -0.000493, "electrons": "27 σ, 28 π, 8 δ", "spin": 1, "S²": 0.75, "highest_filled_level_eV": -5.87, "dipole_D": 3.71, "next_configuration_eV": 0.17, "starts_tried": 18}]}, "convergence_with_the_basis": [{"distance_Å": 0.4, "r²SCAN_eV": {"double_zeta": 2692.1, "triple_zeta": 2671.8, "quadruple_zeta": 2669.3}, "triple_over_quadruple_in_%": 0.1}, {"distance_Å": 0.8, "r²SCAN_eV": {"double_zeta": 296.6, "triple_zeta": 292.4, "quadruple_zeta": 291.8}, "triple_over_quadruple_in_%": 0.2}, {"distance_Å": 1.3, "r²SCAN_eV": {"double_zeta": 25.92, "triple_zeta": 24.85, "quadruple_zeta": 24.76}, "triple_over_quadruple_in_%": 0.4}, {"distance_Å": 1.6, "r²SCAN_eV": {"double_zeta": 3.97, "triple_zeta": 3.627, "quadruple_zeta": 3.588}, "triple_over_quadruple_in_%": 1.1}], "against_VASP": {"about": "How close VASP's PAW files can come. These are other runs than those above: r²SCAN without spin and with Fermi smearing of 0.3 eV, for the pair and its atoms, so that both codes treat spin and occupations alike. The values are free energies. VASP had its PBE-made files, a cubic box of 11 Å and the stated cutoff. Its error is against PySCF with all electrons, and includes those of its frozen cores, its overlapping spheres, its cutoff and its box, and that of PySCF's basis. The box's reached 3.5% in tests with Cs, at 3 eV. VASP's error is given as a percentage only where the all-electron repulsion is over 3 eV. A null is a run that didn't converge or finish, as VASP's may not where its spheres overlap far.", "values": [{"distance_Å": 0.9, "all_electrons_eV": 174.1, "VASP_eV": {"Cl and Pd at 400 eV": 124.2, "Cl and Pd_pv at 400 eV": 153.3, "Cl_h and Pd_sv_GW at 900 eV": 144.0}, "error_in_%": {"Cl and Pd at 400 eV": -28.7, "Cl and Pd_pv at 400 eV": -12.0, "Cl_h and Pd_sv_GW at 900 eV": -17.3}}, {"distance_Å": 1.0, "all_electrons_eV": 105.6, "VASP_eV": {"Cl and Pd at 400 eV": 84.65, "Cl and Pd_pv at 400 eV": 99.29, "Cl_h and Pd_sv_GW at 900 eV": 93.23}, "error_in_%": {"Cl and Pd at 400 eV": -19.9, "Cl and Pd_pv at 400 eV": -6.0, "Cl_h and Pd_sv_GW at 900 eV": -11.7}}, {"distance_Å": 1.1, "all_electrons_eV": 65.29, "VASP_eV": {"Cl and Pd at 400 eV": 58.4, "Cl and Pd_pv at 400 eV": 64.79, "Cl_h and Pd_sv_GW at 900 eV": 60.83}, "error_in_%": {"Cl and Pd at 400 eV": -10.5, "Cl and Pd_pv at 400 eV": -0.8, "Cl_h and Pd_sv_GW at 900 eV": -6.8}}, {"distance_Å": 1.2, "all_electrons_eV": 40.6, "VASP_eV": {"Cl and Pd at 400 eV": 39.75, "Cl and Pd_pv at 400 eV": 41.79, "Cl_h and Pd_sv_GW at 900 eV": 39.26}, "error_in_%": {"Cl and Pd at 400 eV": -2.1, "Cl and Pd_pv at 400 eV": 2.9, "Cl_h and Pd_sv_GW at 900 eV": -3.3}}, {"distance_Å": 1.3, "all_electrons_eV": 24.95, "VASP_eV": {"Cl and Pd at 400 eV": 25.68, "Cl and Pd_pv at 400 eV": 25.97, "Cl_h and Pd_sv_GW at 900 eV": 24.58}, "error_in_%": {"Cl and Pd at 400 eV": 2.9, "Cl and Pd_pv at 400 eV": 4.1, "Cl_h and Pd_sv_GW at 900 eV": -1.5}}, {"distance_Å": 1.4, "all_electrons_eV": 14.76, "VASP_eV": {"Cl and Pd at 400 eV": 15.32, "Cl and Pd_pv at 400 eV": 15.26, "Cl_h and Pd_sv_GW at 900 eV": 14.63}, "error_in_%": {"Cl and Pd at 400 eV": 3.8, "Cl and Pd_pv at 400 eV": 3.4, "Cl_h and Pd_sv_GW at 900 eV": -0.8}}, {"distance_Å": 1.5, "all_electrons_eV": 8.048, "VASP_eV": {"Cl and Pd at 400 eV": 8.229, "Cl and Pd_pv at 400 eV": 8.197, "Cl_h and Pd_sv_GW at 900 eV": 7.971}, "error_in_%": {"Cl and Pd at 400 eV": 2.3, "Cl and Pd_pv at 400 eV": 1.9, "Cl_h and Pd_sv_GW at 900 eV": -1.0}}, {"distance_Å": 1.6, "all_electrons_eV": 3.645, "VASP_eV": {"Cl and Pd at 400 eV": 3.637, "Cl and Pd_pv at 400 eV": 3.633, "Cl_h and Pd_sv_GW at 900 eV": 3.584}, "error_in_%": {"Cl and Pd at 400 eV": -0.2, "Cl and Pd_pv at 400 eV": -0.3, "Cl_h and Pd_sv_GW at 900 eV": -1.7}}, {"distance_Å": 1.8, "all_electrons_eV": -1.005, "VASP_eV": {"Cl and Pd at 400 eV": -1.069, "Cl and Pd_pv at 400 eV": -1.063, "Cl_h and Pd_sv_GW at 900 eV": -1.045}}, {"distance_Å": 2.0, "all_electrons_eV": -2.72, "VASP_eV": {"Cl and Pd at 400 eV": -2.776, "Cl and Pd_pv at 400 eV": -2.749, "Cl_h and Pd_sv_GW at 900 eV": -2.742}}, {"distance_Å": 2.2, "all_electrons_eV": -3.128, "VASP_eV": {"Cl and Pd at 400 eV": -3.171, "Cl and Pd_pv at 400 eV": -3.14, "Cl_h and Pd_sv_GW at 900 eV": -3.14}}]}, "run_times": ["a free atom's levels in PySCF, in r²SCAN and then Hartree–Fock, to choose its frozen core, 2 runs (1 atoms): 2 to 4 s each on 16 vCPUs (AMD EPYC).", "all-electron runs of a free atom in PySCF: a search of its configurations in r²SCAN, and then LDA, PBE0, ωB97M-V, Hartree–Fock, MP2 and CCSD(T), 2 runs (1 atoms): 6 to 96 s each on 16 vCPUs (AMD EPYC).", "all-electron runs of the pair at each distance in PySCF: a search of its configurations in r²SCAN, and then LDA, PBE0, ωB97M-V, Hartree–Fock, MP2 and CCSD(T) (2 atoms): 1,792 s on 32 vCPUs (AMD EPYC).", "a search of the pair's configurations, in all-electron Hartree–Fock in PySCF (2 atoms): 507 s on 16 vCPUs (Intel Xeon).", "all-electron runs of a free atom in PySCF, from each high-spin filling of its s and d orbitals: r²SCAN, LDA, PBE0, ωB97M-V, Hartree–Fock, MP2 and CCSD(T) (1 atoms): 70 s on 16 vCPUs (AMD EPYC).", "all-electron r²SCAN single points without spin in PySCF, of the pair and its atoms (2 atoms): 75 s on 16 vCPUs (AMD EPYC)."]}